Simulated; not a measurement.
{"formula": "SrAl2O4", "space_group": "P2_1", "property": "thermal expansion", "method": {"name": "the quasi-harmonic approximation to first order (Grüneisen's relation), by finite displacements in r²SCAN", "program": "The DFT code for the forces and stresses, with our own scripts for the phonons and their sums", "known_error": "In our test of r²SCAN on 31 insulators without moments, mostly simple and all bonded in three dimensions, the mean coefficient near 300 K was typically 9% from the measured one, and nine in ten were within 20%, while the seven whose axes were compared, all uniaxial, were typically 1 × 10⁻⁶/K off along an axis and 4 at worst, which a crystal that expands more may exceed."}, "notes": ["The phonons are frozen waves at 2 special wavevectors, in supercells of up to 56 atoms, with the crystal pulled and pushed by up to 0.8%.", "The modes and the stiffness are kept as at 0 K, so above 300 K a real crystal's coefficient usually rises further than these do.", "The full quasi-harmonic approximation, which lets the crystal soften as it swells and here, as a simplification, takes each frequency as a straight line in the strain, tends to overshoot in insulators.", "The listed modes are at the volume of 0 K, and their Grüneisen parameters are for pressure from all sides. A single mode's is less sure than a group's, above all at a low frequency.", "Left out are defects, melting and other changes of phase, and any anharmonicity beyond the modes' shift with strain.", "A mean coefficient is over the directions, and at one temperature unless a range is named. The bulk moduli are Reuss's bound. Those at 0 and 300 K are the static lattice's at those temperatures' volumes, so they have only the softening that comes from swelling. The modes are grouped by frequency, and their Grüneisen parameters are weighted by heat capacity. Those, the thermal pressures and any compliances are at the volume of 0 K with zero-point motion, and the mean coefficient is the thermal pressure over three times the modulus there.", "Wavevectors q are in the reciprocal axes of the conventional cell.", "The remaining notes are on the crystal's structure and ground state.", "The gap in r²SCAN is typically 20 to 30% too narrow, by our tests."], "values": {"mean_linear_expansion_at_300_K_1e-6_per_K": 7.6, "expansion_by_axis_at_300_K_1e-6_per_K": {"a": 2.8, "b": 10.7, "c": 9.1}, "principal_expansions_at_300_K_1e-6_per_K": [1.7, 10.6, 10.7], "mean_linear_expansion_by_temperature_1e-6_per_K": {"100 K": 4.2, "200 K": 6.4, "300 K": 7.6, "400 K": 8.4, "500 K": 8.9, "700 K": 9.3, "1000 K": 9.6, "1300 K": 9.7}, "mean_linear_expansion_from_300_to_1000_K_1e-6_per_K": 9.1, "fully_quasi_harmonic_expansion_at_300_K_1e-6_per_K": 7.8, "mean_gruneisen_parameter_at_300_K": 0.92, "mean_frequency_by_third_of_the_modes_cm-1": {"lowest": 145, "middle": 373, "highest": 756}, "gruneisen_parameter_by_third_of_the_modes": {"lowest": 1.3, "middle": 0.6, "highest": 0.7}, "part_of_mean_expansion_by_third_of_the_modes_1e-6_per_K": {"lowest": 5.0, "middle": 1.7, "highest": 1.0}, "thermal_pressure_at_300_K_MPa_per_K": 1.9, "zero_point_swelling_percent_of_volume": 0.74, "volume_at_300_K_Å3_per_atom": 13.85, "density_at_300_K_g_per_cm3": 3.52, "static_bulk_modulus_GPa": 86, "bulk_modulus_at_0_K_GPa": 84, "bulk_modulus_at_300_K_GPa": 83, "heat_capacity_at_constant_pressure_at_300_K_J_per_K_mol_atoms": 17.6, "specific_heat_at_300_K_J_per_g_K": 0.599, "calculated_wavevectors": [{"at": "q = (0, 1/2, 0)", "percent_of_zone": 50.0, "modes_as_cm-1_and_gruneisen_parameter": [[60, 0.2], [60, 0.2], [69, 1.8], [69, 1.8], [90, 1.0], [90, 1.0], [101, 1.4], [101, 1.4], [107, 2.4], [107, 2.4], [120, 1.8], [120, 1.8], [127, 1.6], [127, 1.6], [145, 0.9], [145, 0.9], [152, 1.7], [152, 1.7], [167, 1.2], [167, 1.2], [177, 1.32], [177, 1.32], [199, 1.22], [199, 1.22], [211, 0.94], [211, 0.94], [234, 0.25], [234, 0.25], [249, 0.8], [249, 0.8], [263, 0.75], [263, 0.75], [291, 0.71], [291, 0.71], [324, 0.14], [324, 0.14], [337, 0.7], [337, 0.7], [351, 0.07], [351, 0.07], [374, 0.57], [374, 0.57], [396, 0.31], [396, 0.31], [408, 0.56], [408, 0.56], [418, 0.33], [418, 0.33], [425, 0.39], [425, 0.39], [440, 0.5], [440, 0.5], [480, 0.88], [480, 0.88], [512, 0.93], [512, 0.93], [567, 0.65], [567, 0.65], [599, 0.77], [599, 0.77], [630, 0.8], [630, 0.8], [659, 0.71], [659, 0.71], [679, 0.74], [679, 0.74], [702, 0.75], [702, 0.75], [783, 0.48], [783, 0.48], [795, 0.51], [795, 0.51], [810, 0.69], [810, 0.69], [826, 0.62], [826, 0.62], [848, 0.51], [848, 0.51], [874, 0.7], [874, 0.7], [896, 0.51], [896, 0.51], [912, 0.72], [912, 0.72]]}, {"at": "q = (1/2, 1/2, 0)", "percent_of_zone": 50.0, "modes_as_cm-1_and_gruneisen_parameter": [[59, 2.4], [59, 2.4], [89, 1.4], [89, 1.4], [93, 1.2], [93, 1.2], [100, 2.0], [100, 2.0], [113, 2.1], [113, 2.1], [123, 1.8], [123, 1.8], [137, 1.2], [137, 1.2], [142, 1.4], [142, 1.4], [165, 1.2], [165, 1.2], [175, 1.56], [175, 1.56], [190, 0.26], [190, 0.26], [213, 0.71], [213, 0.71], [239, 0.7], [239, 0.7], [247, 0.61], [247, 0.61], [250, 0.63], [250, 0.63], [265, 0.82], [265, 0.82], [280, 0.32], [280, 0.32], [294, 0.38], [294, 0.38], [302, 0.71], [302, 0.71], [354, 0.26], [354, 0.26], [362, 0.33], [362, 0.33], [373, 0.65], [373, 0.65], [387, 0.48], [387, 0.48], [419, 0.55], [419, 0.55], [429, 0.52], [429, 0.52], [434, 0.5], [434, 0.5], [482, 0.96], [482, 0.96], [535, 0.84], [535, 0.84], [551, 0.71], [551, 0.71], [609, 0.73], [609, 0.73], [632, 0.64], [632, 0.64], [658, 0.69], [658, 0.69], [678, 0.74], [678, 0.74], [716, 0.68], [716, 0.68], [790, 0.51], [790, 0.51], [801, 0.59], [801, 0.59], [812, 0.7], [812, 0.7], [831, 0.64], [831, 0.64], [858, 0.54], [858, 0.54], [867, 0.54], [867, 0.54], [880, 0.46], [880, 0.46], [913, 0.81], [913, 0.81]]}]}, "measured": ["Measured: heat capacity 119.03 J/(mol K) (298 K).", "Measured: volume 13.71 Å³/atom (diffraction)."], "structure": {"cell": {"a": 5.164, "b": 8.808, "c": 8.445, "beta": 93.5}, "sites": [["Sr", "2a", 0.199, 0, 0.0303], ["Sr", "2a", 0.2516, 0.9929, 0.4898], ["Al", "2a", 0.2, 0.323, 0.32], ["Al", "2a", 0.2222, 0.3247, 0.7082], ["Al", "2a", 0.2713, 0.6547, 0.2], ["Al", "2a", 0.2883, 0.662, 0.8099], ["O", "2a", 0.0623, 0.1985, 0.8287], ["O", "2a", 0.0979, 0.8276, 0.7941], ["O", "2a", 0.1016, 0.5093, 0.7322], ["O", "2a", 0.1181, 0.275, 0.5131], ["O", "2a", 0.3439, 0.5027, 0.3282], ["O", "2a", 0.3541, 0.6064, 0.0082], ["O", "2a", 0.4083, 0.1769, 0.2687], ["O", "2a", 0.4369, 0.8218, 0.2639]], "relaxed_in": "r²SCAN", "starting_structure": "a measured one from the Crystallography Open Database"}, "ground_state": {"method": "r²SCAN", "program": "dft", "energy_above_hull_meV_per_atom": 0, "magnetic_order": "none"}, "notes_on_the_results": {"notes": ["As a check, a set that samples the zone more coarsely (one special wavevector, in a supercell of 56 atoms) gives a mean coefficient of 7.7 × 10⁻⁶/K and a mean Grüneisen parameter of 0.92, both at 300 K. In one direction the two sets' coefficients differ by up to 1.2 × 10⁻⁶/K. Both sets were chosen by the learned potentials PET-OMAD and PET-OMat, which give 8.4 and 9.1 × 10⁻⁶/K for the mean coefficient at 300 K, on structures that the potentials relaxed and DFT didn't.", "In the coarser set of wavevectors, the Grüneisen parameters of the groups of modes differ by up to 0.03, and their mean frequencies by up to 2%.", "No mode at these wavevectors has a negative Grüneisen parameter.", "In so low a symmetry the expansion's principal directions needn't be the cell's axes. That of the lowest coefficient lies at 20° to a, 90° to b and 66° to c, and that of the highest at 90° to a, 0° to b and 90° to c. At the rate that holds at 300 K, β changes by −0.36° for each 1000 K.", "In DFT the crystal has no imaginary mode at the wavevectors that were calculated for these numbers, near the volume that zero-point motion gives it. It is stable throughout the zone in the learned potentials PET-OMAD and PET-OMat, on structures that the potentials relaxed and DFT didn't. But in the learned potential PET-MAD, which relaxes the structure in place of DFT, the crystal has an imaginary mode of 37i cm⁻¹ at rest or under a slight strain. None of the distortions that DFT tried, which a separate search in learned potentials chose and which were frozen in with nothing relaxed, lowers its energy by as much as 0.3 meV per atom. If it has a very soft mode after all, so few wavevectors miss what that adds.", "A separate calculation of its harmonic spectrum, by frozen waves, found no imaginary mode at its own wavevectors."]}, "run_times": {"this_property": ["The learned potential PET-OMAD, relaxation, and quasi-harmonic phonons in supercells (28-atom unit cell): 5.3 min on 16 vCPUs (AMD EPYC).", "The learned potential PET-MAD, relaxation, and quasi-harmonic phonons in supercells (28-atom unit cell): 4.4 min on 16 vCPUs (Intel Xeon).", "The learned potential PET-OMat, relaxation, and quasi-harmonic phonons in supercells (28-atom unit cell): 4.0 min on 16 vCPUs (Intel Xeon).", "The learned potential PET-MAD, search for soft phonons and shears in small supercells, with nothing relaxed (28-atom unit cell, 8 irreducible q-points): 1.8 min on 4 vCPUs (AMD EPYC).", "The learned potential PET-OMat, search for soft phonons and shears in small supercells, with nothing relaxed (28-atom unit cell, 8 irreducible q-points): 93 s on 4 vCPUs (AMD EPYC).", "r²SCAN single point, 1127 runs: from 9 s (28 atoms, 60 k-points) to 50 s (56 atoms, 3×3×3 k-mesh, 533 eV cutoff) on 16 vCPUs, summing to 6.9 h.", "Together these used 114 vCPU-hours."]}}